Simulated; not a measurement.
{"fragment": "CH2CCH2", "formula": "C3H4", "face": "Co(0001)", "about": "Part of a network of reactions for the thermal atomic layer deposition of Co on itself. The slab was cut from the crystal at rev-vdW-DF2's lattice (a = 2.478, c = 4.003 Å), and is 6.0 Å thick, with its lowest 50% of atoms held. It's a magnet in rev-vdW-DF2, with up to 1.7 μB on an atom, and the learned potentials that proposed its structures take no spin. In rev-vdW-DF2's tests of this slab with Cl, CO and an adatom, a finer k-mesh than the energies' moved an energy of adsorption by up to 0.02 eV (1.2%), a wider cell (where the site was the same) by 0.01 eV (0.7%), and more held layers by 0.02 eV (0.9%), where the percentages are of those energies' mean size. r²SCAN+rVV10 makes the clean slab a stronger magnet than rev-vdW-DF2 does (1.80 μB an atom against 1.67), and can stand apart on it: counted from CH₄ and H₂, it puts a C atom 0.67 eV higher, against at most 0.13 on the pure metals without spin.", "method": "Plane-wave PAW DFT. rev-vdW-DF2 made the structures and vibrations, from starts that learned potentials proposed, and r²SCAN+rVV10, optB88-vdW and RPBE are single points on those structures. optB88-vdW is close kin to rev-vdW-DF2, so their agreement shows little, and RPBE has no dispersion, so it binds large fragments too weakly. A star marks what is adsorbed. Each fragment is alone in its cell on a clean face, where a film that grows is crowded and rough. Energies are electronic, with no zero-point energy unless they say so. The slab is Co64, with its lowest 32 atoms held, in a cell of 0.85 nm² by 22.5 Å, with a dipole correction. Its k-mesh is 2×2 shifted for structures and 3×3 shifted for energies, which are extrapolated from a Gaussian smearing of 0.2 eV. Each energy had a search for lower electronic states. rev-vdW-DF2's also tested for a magnet, and the other methods have spin only where it found one. Free molecules and solids were relaxed in rev-vdW-DF2 too, in cells and meshes of their own, and each method has one cutoff for them and the slab. Atoms count as bonded within 1.22 times the sum of their covalent radii plus 0.1 Å, and hollows of different stacking aren't told apart. Wavenumbers are with the slab held still, so by the reduced mass the stretch of a bond to one of its atoms is too low, by up to about half where that atom is much the lighter.", "search": "The learned potential PET-MAD relaxed 112 starts, which were made by docking it at random sites. It then tried 64 changes to the lowest. Another learned potential relaxed 144 more starts. DFT relaxed 5 of the proposed structures.", "known_errors": ["Against 9 binding energies of H, O and small molecules on Ru, Rh and Ir, derived from measurements, the mean absolute error was 0.33 eV (29% of the mean size) in rev-vdW-DF2, 0.49 (43%) in r²SCAN+rVV10, 0.33 (29%) in optB88-vdW and 0.29 (25%) in RPBE. In rev-vdW-DF2, all of them were too strong. RPBE's error is mostly that of NH₃ and two alkanes, which it binds too weakly or not at all. In rev-vdW-DF2, 7 differences between them of over 0.2 eV (0.61 on average) were 25% off, and 100% had the right sign. So rev-vdW-DF2 missed our pass mark (0.2 eV and 25%, with differences under 50% off and 85% right in sign). Trends between faces are barely tested. No measured case had a halogen, a precursor or a large ligand, or was on Mo or a compound.", "A random 75 early fragments were searched again, about three times as hard and from another seed. In rev-vdW-DF2 that found a state over 0.1 eV lower (3% of a mean formation energy) in 6 of them, by at most 0.8 eV. The larger ones among them had had about 50 to 65 starts on PET-MAD, where later ones have 112."], "first_starts_that_became_something_else_on_PET-MAD": {"CH2CCH* + H*": 6, "CH2CH2C*": 2}, "adsorption_energy_eV": {"reaction": "CH2CCH2(g) → CH2CCH2*", "rev-vdW-DF2": -1.8, "r²SCAN+rVV10": -1.82, "optB88-vdW": -1.66, "RPBE": -0.64, "range": "1.18 eV, 80% of their mean size (0.16 eV without RPBE)", "signs": "agree"}, "formation_energy_eV": {"reaction": "3 CH4(g) → CH2CCH2* + 4 H2(g)", "rev-vdW-DF2": 2.9, "r²SCAN+rVV10": 3.38, "optB88-vdW": 2.98, "RPBE": 4.21, "range": "1.31 eV, 39% of their mean size (0.48 eV without RPBE)", "signs": "agree"}, "desorption": {"about": "Whole, by detailed balance with an ideal gas, assuming that every collision sticks with no barrier, on 15 sites a nm². It may react sooner. The adsorbate's atoms vibrate harmonically on a rigid slab, with imaginary modes and those under 50 cm⁻¹ raised to that, which understates the entropy of what is loosely bound.", "°C": [200, 300, 400], "rev-vdW-DF2_zero_point_change_on_adsorbing_eV": 0.01, "free_energy_of_adsorption_at_10_Pa_eV": {"rev-vdW-DF2": [-0.54, -0.28, -0.02], "r²SCAN+rVV10": [-0.56, -0.3, -0.04], "optB88-vdW": [-0.4, -0.14, 0.12], "RPBE": [0.62, 0.89, 1.15]}, "log10_rate_constant_per_s": {"rev-vdW-DF2": [-1.7, 1.6, 3.9], "r²SCAN+rVV10": [-1.9, 1.4, 3.8], "optB88-vdW": [-0.2, 2.8, 4.9], "RPBE": [10.8, 11.9, 12.6], "range": [12.7, 10.5, 8.8], "range_without_RPBE": [1.7, 1.4, 1.1]}}, "in_rev-vdW-DF2": {"bonded": "C to 1 Co; C to 3 Co; C to 2 Co", "bonds_to_the_slab_Å": {"C1–Co(s)": [2.03], "C4–Co(s)": [1.91, 2.14, 2.24], "C5–Co(s)": [2.02, 2.34]}, "own_bonds_Å": {"C1–H2": 1.1, "C1–H3": 1.1, "C1–C4": 1.44, "C4–C5": 1.45, "C5–H6": 1.1, "C5–H7": 1.13}, "bader_charge_e": -0.58, "bader_charges_e": {"C1": -0.16, "H2": 0.03, "H3": 0.04, "C4": -0.31, "C5": -0.23, "H6": 0.05, "H7": 0.01}, "work_function_eV": {"clean": 5.21, "with_it": 4.67}, "d_band_centre_of_the_bonded_atoms_when_clean_eV": -1.39, "moment_of_the_cell_μB": {"clean": 106.89, "with_it": 105.09}, "largest_move_of_a_slab_atom_Å": 0.1, "wavenumbers_cm-1": "102 155 195 295 344 422 495 577 646 843 882 894 951 1066 1230 1392 1396 2649 2957 2960 3035", "poses_and_their_eV_above_it_on_the_structures_mesh": [["C to 1 Co; C to 3 Co; C to 2 Co", 0.0], ["C to 2 Co; C to 3 Co; C to 1 Co", 0.01], ["C to 2 Co (×3)", 0.02], ["C to 1 Co; C to 2 Co (×2); H to 1 Co", 0.15]], "structure_Å": "C1 0.00 0.00 2.08; H2 0.90 0.19 2.69; H3 -0.89 0.52 2.45; C4 -0.16 -1.32 1.52; C5 0.66 -2.48 1.81; H6 1.43 -2.42 2.59; H7 0.09 -3.44 1.93; Co(s) 0.06 0.41 0.09; Co(s) -1.28 -1.73 0.02; Co(s) 1.30 -1.76 0.02; Co(s) 0.06 -3.89 0.05"}, "doubts": ["Some of these results are doubtful; see the notes after them."], "notes_on_the_results": {"doubts": ["It had the program's warning on its electronic state: unconfirmed state."]}, "run_times": ["a search for a fragment's poses with the learned potential PET-MAD (71 atoms): 318 s on 16 vCPUs (AMD EPYC).", "relaxations with a learned potential, and not DFT (71 atoms): 19 s on one shared H100.", "rev-vdW-DF2 relaxation of a slab, 6 runs (64 to 71 atoms): 82 to 343 s each on 16 vCPUs (AMD EPYC, Intel Xeon).", "rev-vdW-DF2 single point on a slab, with a search for lower electronic states, 4 runs (64 to 71 atoms): 138 to 294 s each on 16 vCPUs (AMD EPYC, Intel Xeon).", "r²SCAN+rVV10 single point on a slab, with a search for lower electronic states, 2 runs (64 to 71 atoms): 241 to 624 s each on 16 vCPUs (AMD EPYC).", "optB88-vdW single point on a slab, with a search for lower electronic states, 2 runs (64 to 71 atoms): 152 to 277 s each on 16 vCPUs (AMD EPYC, Intel Xeon).", "RPBE single point on a slab, with a search for lower electronic states, 2 runs (64 to 71 atoms): 124 to 130 s each on 16 vCPUs (AMD EPYC).", "rev-vdW-DF2 force constants of an adsorbate by finite differences in the DFT code, 2 runs (71 atoms): 476 to 648 s each on 16 vCPUs (AMD EPYC, Intel Xeon)."]}